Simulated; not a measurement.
{"formula": "Y4SnGeN2", "space_group": "P-6m2", "property": "Bader charges", "method": {"name": "r²SCAN, with Bader's analysis of the density", "program": "our DFT code", "known_error": "In our tests on over 100 crystals, our DFT code's and VASP's mean charges of an element differed by 0.01 e in the median, and by about 0.3 e at most, in perchlorates, where our DFT code's match a calculation with all the electrons."}, "notes": ["A Bader charge is not an oxidation state: in a salt it's usually smaller, and in an alloy it also counts how the atoms share the space.", "Our own script averages the atoms' charges, and gives any maximum of the density on a bond between two like atoms of a non-metal or metalloid to those atoms.", "Electrons between the atoms, as in an electride, count as an atom's unless the density has a maximum there.", "The values leave out spin–orbit coupling."], "values": {"mean_charges_e": {"Y": 1.69, "Sn": -1.25, "Ge": -1.42, "N": -2.04}, "mean_basin_volumes_Å3": {"Y": 15.3, "Sn": 35.1, "Ge": 30.4, "N": 16.7}}, "structure": {"cell": {"a": 3.543, "c": 14.726}, "sites": [["Y", "2g", 0, 0, 0.3501], ["Y", "2h", "1/3", "2/3", 0.1698], ["Sn", "1a", 0, 0, 0], ["Ge", "1d", "1/3", "2/3", 0.5], ["N", "2i", "2/3", "1/3", 0.2582]], "relaxed_in": "r²SCAN", "starting_structure": "a calculated one from the Open Quantum Materials Database"}, "ground_state": {"method": "r²SCAN", "program": "our DFT code", "energy_above_hull_meV_per_atom": 144, "magnetic_order": "none"}, "run_times": {"this_property": ["Our DFT code, r²SCAN single point with Bader charges (8 atoms, 784 k-points): 16 s on 4 vCPUs (AMD EPYC)."]}}